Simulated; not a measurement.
{"formula": "SrTeSe2", "space_group": "Pm", "property": "infrared spectrum", "method": {"name": "r²SCAN+rVV10, from the harmonic vibrations at Γ and the Born charges, with the response to a field in r²SCAN", "program": "dft", "known_error": "In our tests of r²SCAN on 200 measured infrared and Raman lines of 41 crystals, half of the frequencies were within 1.6% and nine in ten within 7%, soft ones worst, but no intensity was compared with a measurement."}, "notes": ["By symmetry, the optical modes are 12A′ + 9A″, seen in both Raman and infrared spectra.", "Only a few kinds of bond are examined in naming a mode's motion, so it may also stretch others.", "The lines are at their harmonic, transverse frequencies. Stability away from Γ wasn't calculated. Intensities are areas, averaged over directions and for a mole of the formula as it's written. A relative one has the largest as 100. Brackets give the direction of the field that is absorbed. Only the main shares of the kinetic energy are given.", "The values leave out spin–orbit coupling.", "The remaining notes are on the crystal's structure and ground state.", "Without spin–orbit coupling, a narrow gap in r²SCAN+rVV10 of a compound of Sb, Te, Hg or Tl can be too wide as well as too narrow.", "With spin–orbit coupling a gap in r²SCAN+rVV10 is usually too narrow, so it needn't be nearer the real one than the gap without."], "caution": "Some of these results are doubtful; see the notes after them.", "structure": {"cell": {"a": 4.434, "b": 7.746, "c": 7.077, "beta": 92.34}, "sites": [["Sr", "1a", 0, 0, 0], ["Sr", "1b", 0.0126, 0.5, 0.3013], ["Te", "1a", 0.2559, 0, 0.4734], ["Te", "1b", 0.3258, 0.5, 0.8731], ["Se", "2c", -0.0094, 0.25, 0.6492], ["Se", "2c", 0.5133, 0.2546, 0.1405]], "relaxed_in": "r²SCAN+rVV10", "starting_structure": "a calculated one from the Alexandria database"}, "values": {"infrared_active_lines": 21, "strongest_line_cm-1": 156, "its_intensity_km_per_mol": 256, "total_intensity_km_per_mol": 1236, "highest_polar_longitudinal_frequency_cm-1": 204, "lines": [{"frequency_cm-1": 41, "symmetry": "A′ (⊥ b)", "relative_intensity": 23, "raman_active": true, "kinetic_energy": "Se 49%, Te 30%, Sr 22%"}, {"frequency_cm-1": 58, "symmetry": "A″ (∥ b)", "relative_intensity": 1, "raman_active": true, "kinetic_energy": "Se 48%, Sr 29%, Te 23%"}, {"frequency_cm-1": 64, "symmetry": "A′ (⊥ b)", "relative_intensity": 2, "raman_active": true, "kinetic_energy": "Te 76%"}, {"frequency_cm-1": 71, "symmetry": "A″ (∥ b)", "relative_intensity": 0, "raman_active": true, "kinetic_energy": "Te 47%, Se 44%"}, {"frequency_cm-1": 74, "symmetry": "A′ (⊥ b)", "relative_intensity": 6, "raman_active": true, "kinetic_energy": "Te 56%, Sr 26%, Se 18%"}, {"frequency_cm-1": 89, "symmetry": "A″ (∥ b)", "relative_intensity": 77, "raman_active": true, "kinetic_energy": "Se 57%, Te 27%, Sr 17%", "motion": "stretches Te–Se"}, {"frequency_cm-1": 90, "symmetry": "A′ (⊥ b)", "relative_intensity": 8, "raman_active": true, "kinetic_energy": "Te 46%, Sr 42%"}, {"frequency_cm-1": 102, "symmetry": "A′ (⊥ b)", "relative_intensity": 11, "raman_active": true, "kinetic_energy": "Sr 82%"}, {"frequency_cm-1": 106, "symmetry": "A′ (⊥ b)", "relative_intensity": 86, "raman_active": true, "kinetic_energy": "Se 43%, Sr 40%, Te 17%", "motion": "stretches Te–Se"}, {"frequency_cm-1": 107, "symmetry": "A″ (∥ b)", "relative_intensity": 6, "raman_active": true, "kinetic_energy": "Se 89%"}, {"frequency_cm-1": 121, "symmetry": "A″ (∥ b)", "relative_intensity": 1, "raman_active": true, "kinetic_energy": "Se 98%"}, {"frequency_cm-1": 127, "symmetry": "A″ (∥ b)", "relative_intensity": 51, "raman_active": true, "kinetic_energy": "Se 90%"}, {"frequency_cm-1": 133, "symmetry": "A′ (⊥ b)", "relative_intensity": 9, "raman_active": true, "kinetic_energy": "Se 71%, Te 19%", "motion": "stretches Te–Se"}, {"frequency_cm-1": 140, "symmetry": "A′ (⊥ b)", "relative_intensity": 13, "raman_active": true, "kinetic_energy": "Sr 41%, Te 32%, Se 27%"}, {"frequency_cm-1": 144, "symmetry": "A″ (∥ b)", "relative_intensity": 5, "raman_active": true, "kinetic_energy": "Sr 67%, Se 18%, Te 15%"}, {"frequency_cm-1": 150, "symmetry": "A′ (⊥ b)", "relative_intensity": 52, "raman_active": true, "kinetic_energy": "Se 70%, Sr 26%"}, {"frequency_cm-1": 156, "symmetry": "A″ (∥ b)", "relative_intensity": 100, "raman_active": true, "kinetic_energy": "Se 55%, Sr 40%"}, {"frequency_cm-1": 158, "symmetry": "A′ (⊥ b)", "relative_intensity": 14, "raman_active": true, "kinetic_energy": "Se 81%"}, {"frequency_cm-1": 163, "symmetry": "A′ (⊥ b)", "relative_intensity": 5, "raman_active": true, "kinetic_energy": "Se 60%, Sr 35%"}, {"frequency_cm-1": 191, "symmetry": "A″ (∥ b)", "relative_intensity": 6, "raman_active": true, "kinetic_energy": "Se 59%, Te 38%", "motion": "stretches Te–Se"}, {"frequency_cm-1": 200, "symmetry": "A′ (⊥ b)", "relative_intensity": 6, "raman_active": true, "kinetic_energy": "Se 64%, Te 34%", "motion": "stretches Te–Se"}]}, "ground_state": {"method": "r²SCAN+rVV10", "program": "dft", "energy_above_hull_meV_per_atom": 56, "magnetic_order": "none"}, "notes_on_the_results": {"notes": ["The second strongest line, at 106 cm⁻¹, is 86% as strong as the strongest, so a small error could make them change places.", "The Born charges, as means over directions and each element's atoms, are 2.39 for Sr, 2.53 for Te and −2.46 for Se. A line's dipole needn't follow from the mean Born charges, since their principal values run from 1.78 to 3.03 for Sr, from −1.67 to 6.20 for Te and from −5.76 to −0.38 for Se."]}, "run_times": {"this_property": ["r²SCAN+rVV10 finite-difference Γ-point phonons with their ground state (8 atoms, 90 k-points): 2.2 min on 16 vCPUs (Intel Xeon).", "r²SCAN DFPT permittivity and Born charges with their ground state (8 atoms, 90 k-points, 420-point k-mesh for the density and further k-points of its own for the field's response): 77 s on 16 vCPUs (AMD EPYC).", "Together these used 55 vCPU-minutes."]}}